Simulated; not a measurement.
{"formula": "Ti3RuPd2", "space_group": "P4/mmm", "property": "Bader charges", "method": {"name": "r²SCAN, with Bader's analysis of the density", "program": "our DFT code", "known_error": "In our tests on over 100 crystals, our DFT code's and VASP's mean charges of an element differed by 0.01 e in the median, and by about 0.3 e at most, in perchlorates, where our DFT code's match a calculation with all the electrons."}, "notes": ["Sites are numbered by element in the order of the structure's list, and are given only where an element's atoms differ by 0.05 e or more.", "A Bader charge is not an oxidation state: in a salt it's usually smaller, and in an alloy it also counts how the atoms share the space.", "Our own script averages the atoms' charges, and gives any maximum of the density on a bond between two like atoms of a non-metal or metalloid to those atoms.", "Electrons between the atoms, as in an electride, count as an atom's unless the density has a maximum there.", "The remaining notes are on the crystal's structure and ground state.", "r²SCAN can give a metal moments that are too large, or that the real one lacks, and can choose the wrong order."], "values": {"mean_charges_e": {"Ti": 1.39, "Ru": -1.53, "Pd": -1.32}, "charges_of_unlike_sites_e": {"Ti1": 1.31, "Ti2": 1.43}, "mean_basin_volumes_Å3": {"Ti": 10.2, "Ru": 19.8, "Pd": 20.9}}, "structure": {"cell": {"a": 3.02, "c": 10.085}, "sites": [["Ti", "1a", 0, 0, 0], ["Ti", "2g", 0, 0, 0.3473], ["Ru", "1d", 0.5, 0.5, 0.5], ["Pd", "2h", 0.5, 0.5, 0.1844]], "relaxed_in": "r²SCAN", "starting_structure": "a calculated one from the Alexandria database"}, "ground_state": {"method": "r²SCAN", "program": "our DFT code", "energy_above_hull_meV_per_atom": 38, "magnetic_order": "antiferromagnetic"}, "run_times": {"this_property": ["Our DFT code, r²SCAN single point with Bader charges (12 atoms, 512 k-points, spin-polarised): 26 s on 16 vCPUs (AMD EPYC)."]}}